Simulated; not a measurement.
{"step": "CHNH2* → CHNH* + H*", "face": "CsCl-type RuSi(110)", "about": "Part of a network of reactions for the thermal atomic layer deposition of RuSi on itself. The slab was cut from the crystal at rev-vdW-DF2's lattice (a = 2.931 Å), and is 6.3 Å thick, with its lowest 50% of atoms held and Ru and Si outermost. In rev-vdW-DF2 it had the lowest surface energy of 8 endings of 5 low-index faces that aren't polar, each in its smallest cell, at chemical potentials midway between those of the film's equilibria with its two neighbouring solids. In rev-vdW-DF2's tests of this slab with Cl, CO and an adatom, a finer k-mesh than the energies' moved an energy of adsorption by up to 0.03 eV (1.5%), a wider cell (where the site was the same) by 0.02 eV (1.1%), and more held layers by 0.04 eV (2.2%), where the percentages are of those energies' mean size. The film is taken to be this form of the crystal, though it may grow in another, or be amorphous.", "method": "Plane-wave PAW DFT in our DFT code. rev-vdW-DF2 made the structures and vibrations, from starts that learned potentials proposed, and r²SCAN+rVV10, optB88-vdW and RPBE are single points on those structures. optB88-vdW is close kin to rev-vdW-DF2, so their agreement shows little, and RPBE has no dispersion, so it binds large fragments too weakly. A star marks what is adsorbed. Each fragment is alone in its cell on a clean face, where a film that grows is crowded and rough. Energies are electronic, with no zero-point energy unless they say so. The slab is Ru32Si32, with its lowest 32 atoms held, in a cell of 0.97 nm² by 22.5 Å, with a dipole correction. Its k-mesh is 2×2 shifted for structures and 3×3 for energies, which are extrapolated from a Gaussian smearing of 0.2 eV. Each energy had a search for lower electronic states. rev-vdW-DF2's also tested for a magnet, and the other methods have spin only where it found one. Wavenumbers are with the slab held still, so by the reduced mass the stretch of a bond to one of its atoms is too low, by up to about half where that atom is much the lighter. Reactants and products are each at their lowest found, and apart, from runs that aren't among those timed here. Atoms count as bonded within 1.22 times the sum of their covalent radii plus 0.1 Å, and hollows of different stacking aren't told apart.", "search": "The learned potential PET-MAD began 18 scans and 40 guesses with the bonds half made, and refined the lowest, which it also tried at 24 other places. Another learned potential climbed from 32 copies of the lowest tops. DFT tried 4 of the lowest paths, and a lower one may exist. Moves between sites and conformers are taken to be faster than the step. One calculator jumped between all these structures, which is the likely cause of any warning on its trajectory's energy.", "known_errors": ["Against 15 barriers of small molecules on Ru, Rh, Ir and NiAl, derived from measurements (three are those of functionals that match molecular beams, one of them RPBE), the mean absolute error was 0.41 eV (46% of the mean size) in rev-vdW-DF2, 0.50 (55%) in r²SCAN+rVV10, 0.35 (39%) in optB88-vdW and 0.16 (18%) in RPBE. On average rev-vdW-DF2 put the 7 from the gas 0.56 eV (77%) too low, the 5 splittings on the surface 0.29 eV (31%) too low and the 3 recombinations 0.28 eV (22%) too high. In rev-vdW-DF2, 29 differences between them of over 0.2 eV (0.87 on average) were 58% off, and 86% had the right sign. So rev-vdW-DF2 missed our pass mark (0.2 eV and 25%, with differences under 50% off and 85% right in sign). RPBE met it. Trends between faces are barely tested. No measured case had a halogen, a precursor or a large ligand, or was on Mo or a silicide.", "A random 162 steps were searched again on PET-MAD alone, about three times as hard and from another seed. In rev-vdW-DF2 its top was over 0.1 eV lower (about 14% of a typical barrier) in 24, and that much higher in 11. Only 10 of the lower ones were converged saddles that lead to the products, and those were at most 0.5 eV lower.", "As a test of the program alone, VASP made r²SCAN+rVV10 single points on the same structures for 1099 steps of smaller fragments without spin. Its barriers differed from our DFT code's by a mean 0.004 eV (0.6% of their mean size), and by at most 0.03."], "outcome": "The top is a saddle that was converged on DFT's forces, with a negative curvature along its mode. DFT relaxations from its two sides gave the structures before and after it. Those could stop at 0.05 eV/Å, so either may be a shelf and no true minimum.", "top_above_the_reactants_eV": {"rev-vdW-DF2": 1.15, "r²SCAN+rVV10": 1.25, "optB88-vdW": 1.18, "RPBE": 1.2, "range": "0.10 eV, 8% of their mean size (0.10 eV without RPBE)"}, "reaction_energy_eV": {"rev-vdW-DF2": 0.13, "r²SCAN+rVV10": 0.19, "optB88-vdW": 0.15, "RPBE": 0.32, "range": "0.19 eV, 96% of their mean size (0.06 eV without RPBE)", "signs": "agree"}, "rates": {"about": "By transition-state theory, at kT/h over the highest in free energy of the top and the two sides, with no tunnelling, diffusion or count of equivalent paths. Where two fragments meet, a constant is per site, and is to be multiplied by both coverages. The adsorbate's atoms vibrate harmonically on a rigid slab, with imaginary modes and those under 50 cm⁻¹ raised to that, which understates the entropy of what is loosely bound.", "°C": [200, 300, 400], "forward": {"rev-vdW-DF2_zero_point_change_to_the_top_eV": -0.25, "rev-vdW-DF2_prefactor_over_the_top_at_300_°C_per_s": "2.8e+12", "log10_rate_constant_per_s": {"rev-vdW-DF2": [2.8, 4.5, 5.8], "r²SCAN+rVV10": [1.8, 3.7, 5.1], "optB88-vdW": [2.5, 4.3, 5.6], "RPBE": [2.2, 4.1, 5.4], "range": [1.0, 0.8, 0.7], "range_without_RPBE": [1.0, 0.8, 0.7]}}, "backward": {"rev-vdW-DF2_zero_point_change_to_the_top_eV": -0.08, "rev-vdW-DF2_prefactor_over_the_top_at_300_°C_per_s": "1.2e+13", "log10_rate_constant_per_s": {"rev-vdW-DF2": [3.1, 4.8, 6.1], "r²SCAN+rVV10": [2.7, 4.5, 5.9], "optB88-vdW": [3.0, 4.8, 6.1], "RPBE": [4.5, 6.0, 7.1], "range": [1.8, 1.5, 1.2], "range_without_RPBE": [0.4, 0.3, 0.2]}}}, "in_rev-vdW-DF2": {"apart": {"CHNH2*": "C to 1 Ru", "CHNH*": "C to 1 Ru; N to 1 Ru", "H*": "H to 1 Ru"}, "along_the_path": {"before": {"eV_against_the_top_on_the_structures_mesh": -1.12, "parting_N3–H4_Å": 1.03, "bonded": "C to 1 Ru"}, "top": {"eV_against_the_top_on_the_structures_mesh": 0.0, "parting_N3–H4_Å": 1.7, "bonded": "C to 1 Ru; H to 1 Ru"}, "after": {"eV_against_the_top_on_the_structures_mesh": -0.91, "parting_N3–H4_Å": 2.89, "bonded": "C to 1 Ru; N to 1 Si; H to 1 Ru"}}, "at_the_top": {"bonds_to_the_slab_Å": {"C1–Ru(s)": [2.08], "H4–Ru(s)": [1.8]}, "own_bonds_Å": {"C1–H2": 1.11, "C1–N3": 1.28, "N3–H5": 1.03}, "bader_charge_e": -0.22, "bader_charges_e": {"C1": 0.48, "H2": 0.05, "N3": -1.15, "H4": 0.02, "H5": 0.37}, "work_function_eV": {"clean": 5.14, "with_it": 4.51}, "d_band_centre_of_the_bonded_atoms_when_clean_eV": -1.33, "largest_move_of_a_slab_atom_Å": 0.17, "wavenumbers_cm-1": "518i 99 151 217 389 503 566 589 857 934 1012 1244 1522 2883 3338", "structure_Å": "C1 0.00 0.00 2.01; H2 0.73 -0.51 2.67; N3 -0.95 0.67 2.54; H4 -1.97 1.39 1.39; H5 -1.01 0.71 3.56; Ru(s) 0.47 -0.33 0.01; Ru(s) -2.79 1.97 -0.09"}}, "run_times": ["a search for a fragment's poses with the learned potential PET-MAD (69 atoms): 116 s on 16 vCPUs (AMD EPYC).", "a search for a step's saddles with the learned potential PET-MAD (69 atoms): 515 s on 16 vCPUs (AMD EPYC).", "rev-vdW-DF2 search for a saddle and its ends in our DFT code, with the learned potential PET-MAD choosing the steps, 2 runs (69 atoms): 433 to 528 s each on 16 vCPUs (AMD EPYC).", "rev-vdW-DF2 relaxation of a slab in our DFT code (64 atoms): 22 s on 16 vCPUs (AMD EPYC).", "rev-vdW-DF2 single point on a slab in our DFT code, with a search for lower electronic states, 3 runs (64 to 69 atoms): 13 to 471 s each on 16 vCPUs (AMD EPYC, Intel Xeon).", "r²SCAN+rVV10 single point on a slab in our DFT code, with a search for lower electronic states, 2 runs (64 to 69 atoms): 57 to 76 s each on 16 vCPUs (AMD EPYC).", "optB88-vdW single point on a slab in our DFT code, with a search for lower electronic states, 2 runs (64 to 69 atoms): 25 to 39 s each on 16 vCPUs (AMD EPYC).", "RPBE single point on a slab in our DFT code, with a search for lower electronic states, 2 runs (64 to 69 atoms): 15 to 36 s each on 16 vCPUs (AMD EPYC, Intel Xeon).", "searches for saddles and their ends with a learned potential, and not DFT (69 atoms): 11 s on one shared H100.", "rev-vdW-DF2 force constants of an adsorbate by finite differences in our DFT code (69 atoms): 230 s on 16 vCPUs (AMD EPYC)."]}